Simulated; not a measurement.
{"material": "amorphous Ta₀.₆Ga₀.₄O₂.₁ on 4H-SiC", "family": "amorphous insulators on GaN and silicon carbide", "design": {"channel": "4H-SiC", "host": "Ta", "guest": "Ga", "share": 0.4, "nitrogen": 0}, "what": "one periodic stack of amorphous Ta₀.₆Ga₀.₄O₂.₁ and 4H-SiC(0001), with two interfaces", "formula": "Ga12Ta18C120H24O75Si120", "method": "Quenched from the melt with the learned potential PET-MAD, and partly relaxed in r²SCAN with the channel's inner planes held. The barriers use this stack's line-up, HSE06 edges for the channel, and dielectric-dependent PBE0 edges for the vibrating glass. The channel is two mirrored halves, whose backs are capped with hydrogen and face each other across a gap.", "check_against_measurements": {"summary": "Barriers for holes were compared with 18 photoemission values from three groups, mostly of simple oxides on GaN. A change of insulator within one group's values was 0.63 eV off, against 1.03 eV for predicting no change, but among the metal oxides alone it was hardly better than predicting no change. Barriers for electrons failed the same check (1.6 eV off, no better than no change), and oxynitrides, the interface's own dipole and the other properties are unchecked.", "properties": {"barrier for holes": {"bar": "missed, with an error in a change of 0.63 eV, where 0.5 was allowed and predicting no change gives 1.03", "least_change_taken_as_resolved": "0.65 eV"}}, "failed": {"barrier for electrons": "an error in a change of 1.63 eV, against a bar of 0.50 and 1.60 for predicting no change"}}, "known_limit": "Against 12 measured cases on GaN and SiC, ten of this method's conduction edges were within about 0.8 eV, as often high as low. MgO's was about 3 eV too low, and that of an oxide of Al and Ti 1.5 eV too high. So a change in the barrier for electrons between insulators was no better than predicting none.", "caveats": ["By our own rule, a cell is partly crystallised if its cations' strongest Bragg peak is over half a perfect crystal's. Glassy ones have 0.15 to 0.4 of it, and some lie between.", "The hybrid's gaps of these glasses can miss those of real films by about 2 eV either way. Silica's is 9.9 eV against a measured 8.9 (Afanas'ev and Stesmans, 2000), and MgO's barriers on GaN are 2.3 eV for holes and 0.1 for electrons, against a measured 1.2 and 2.8 (Supardan and colleagues, 2019)."], "quench_ps": 13.8, "partly_crystallised": false, "strongest_bragg_peak_of_the_cations": 0.456, "barriers_ev": {"electrons": 0.458, "holes": 2.463}, "r2scan_gap_at_one_k_point_ev": 2.463, "largest_force_left_ev_angstrom": 0.172, "structure_from_learned_potential": {"lattice_angstrom": [[9.228, 5.328, 0.0], [-9.228, 5.328, 0.0], [0.0, 0.0, 45.63]], "sites_fractional": [["Si", 0.0, 0.5019, 0.5995], ["Si", 0.1668, 0.8369, 0.6007], ["Si", 0.9995, 0.0016, 0.6016], ["Si", 0.1671, 0.3355, 0.6008], ["Si", 0.3325, 0.6686, 0.5992], ["Si", 0.3292, 0.166, 0.6012], ["Si", 0.4994, 0.4992, 0.6007], ["Si", 0.6697, 0.8354, 0.6006], ["Si", 0.5002, 0.0019, 0.5995], ["Si", 0.6691, 0.3375, 0.6009], ["Si", 0.8299, 0.6669, 0.6013], ["Si", 0.8352, 0.1705, 0.5996], ["C", 0.166, 0.6699, 0.5865], ["C", 0.3327, 0.002, 0.5866], ["C", 0.1647, 0.1668, 0.5869], ["C", 0.3346, 0.5022, 0.5869], ["C", 0.5021, 0.8351, 0.5867], ["C", 0.4988, 0.3321, 0.5874], ["C", 0.6648, 0.6664, 0.5868], ["C", 0.8348, 0.0027, 0.587], ["C", 0.6669, 0.1694, 0.587], ["C", 0.8333, 0.5033, 0.5864], ["C", 0.9983, 0.8339, 0.5878], ["C", 0.0016, 0.3358, 0.5861], ["Si", 0.1662, 0.6673, 0.5453], ["Si", 0.333, 0.0006, 0.5454], ["Si", 0.1659, 0.1663, 0.5457], ["Si", 0.3337, 0.5003, 0.5455], ["Si", 0.5007, 0.8335, 0.5453], ["Si", 0.4996, 0.3328, 0.5458], ["Si", 0.6661, 0.6663, 0.5455], ["Si", 0.834, 0.0006, 0.5455], ["Si", 0.6666, 0.1674, 0.5454], ["Si", 0.8332, 0.5008, 0.5454], ["Si", 0.9996, 0.8333, 0.5459], ["Si", 0.0005, 0.3336, 0.5452], ["C", 0.1667, 0.5, 0.5317], ["C", 0.3333, 0.8333, 0.5317], ["C", 0.1667, 1.0, 0.5317], ["C", 0.3333, 0.3333, 0.5317], ["C", 0.5, 0.6667, 0.5317], ["C", 0.5, 0.1667, 0.5317], ["C", 0.6667, 0.5, 0.5317], ["C", 0.8333, 0.8333, 0.5317], ["C", 0.6667, 1.0, 0.5317], ["C", 0.8333, 0.3333, 0.5317], ["C", 0.0, 0.6667, 0.5317], ["C", 0.0, 0.1667, 0.5317], ["Si", 0.1667, 0.5, 0.4902], ["Si", 0.3333, 0.8333, 0.4902], ["Si", 0.1667, 1.0, 0.4902], ["Si", 0.3333, 0.3333, 0.4902], ["Si", 0.5, 0.6667, 0.4902], ["Si", 0.5, 0.1667, 0.4902], ["Si", 0.6667, 0.5, 0.4902], ["Si", 0.8333, 0.8333, 0.4902], ["Si", 0.6667, 1.0, 0.4902], ["Si", 0.8333, 0.3333, 0.4902], ["Si", 0.0, 0.6667, 0.4902], ["Si", 0.0, 0.1667, 0.4902], ["C", 0.1667, 0.6667, 0.4764], ["C", 0.3333, 0.0, 0.4764], ["C", 0.1667, 0.1667, 0.4764], ["C", 0.3333, 0.5, 0.4764], ["C", 0.5, 0.8333, 0.4764], ["C", 0.5, 0.3333, 0.4764], ["C", 0.6667, 0.6667, 0.4764], ["C", 0.8333, 0.0, 0.4764], ["C", 0.6667, 0.1667, 0.4764], ["C", 0.8333, 0.5, 0.4764], ["C", 0.0, 0.8333, 0.4764], ["C", 0.0, 0.3333, 0.4764], ["Si", 0.1667, 0.6667, 0.435], ["Si", 0.3333, 0.0, 0.435], ["Si", 0.1667, 0.1667, 0.435], ["Si", 0.3333, 0.5, 0.435], ["Si", 0.5, 0.8333, 0.435], ["Si", 0.5, 0.3333, 0.435], ["Si", 0.6667, 0.6667, 0.435], ["Si", 0.8333, 0.0, 0.435], ["Si", 0.6667, 0.1667, 0.435], ["Si", 0.8333, 0.5, 0.435], ["Si", 0.0, 0.8333, 0.435], ["Si", 0.0, 0.3333, 0.435], ["C", 1.0, 0.5, 0.4214], ["C", 0.1667, 0.8333, 0.4214], ["C", 0.0, 0.0, 0.4214], ["C", 0.1667, 0.3333, 0.4214], ["C", 0.3333, 0.6667, 0.4214], ["C", 0.3333, 0.1667, 0.4214], ["C", 0.5, 0.5, 0.4214], ["C", 0.6667, 0.8333, 0.4214], ["C", 0.5, 1.0, 0.4214], ["C", 0.6667, 0.3333, 0.4214], ["C", 0.8333, 0.6667, 0.4214], ["C", 0.8333, 0.1667, 0.4214], ["Si", 1.0, 0.5, 0.3799], ["Si", 0.1667, 0.8333, 0.3799], ["Si", 0.0, 0.0, 0.3799], ["Si", 0.1667, 0.3333, 0.3799], ["Si", 0.3333, 0.6667, 0.3799], ["Si", 0.3333, 0.1667, 0.3799], ["Si", 0.5, 0.5, 0.3799], ["Si", 0.6667, 0.8333, 0.3799], ["Si", 0.5, 1.0, 0.3799], ["Si", 0.6667, 0.3333, 0.3799], ["Si", 0.8333, 0.6667, 0.3799], ["Si", 0.8333, 0.1667, 0.3799], ["C", 0.1667, 0.6667, 0.366], ["C", 0.3333, 0.0, 0.366], ["C", 0.1667, 0.1667, 0.366], ["C", 0.3333, 0.5, 0.366], ["C", 0.5, 0.8333, 0.366], ["C", 0.5, 0.3333, 0.366], ["C", 0.6667, 0.6667, 0.366], ["C", 0.8333, 0.0, 0.366], ["C", 0.6667, 0.1667, 0.366], ["C", 0.8333, 0.5, 0.366], ["C", 0.0, 0.8333, 0.366], ["C", 0.0, 0.3333, 0.366], ["H", 0.1667, 0.6667, 0.3426], ["H", 0.3333, 0.0, 0.3426], ["H", 0.1667, 0.1667, 0.3426], ["H", 0.3333, 0.5, 0.3426], ["H", 0.5, 0.8333, 0.3426], ["H", 0.5, 0.3333, 0.3426], ["H", 0.6667, 0.6667, 0.3426], ["H", 0.8333, 0.0, 0.3426], ["H", 0.6667, 0.1667, 0.3426], ["H", 0.8333, 0.5, 0.3426], ["H", 0.0, 0.8333, 0.3426], ["H", 0.0, 0.3333, 0.3426], ["Si", 0.9979, 0.5031, 0.0003], ["Si", 0.1668, 0.8339, 0.9997], ["Si", 0.999, 0.0052, 0.9996], ["Si", 0.1669, 0.3447, 0.9981], ["Si", 0.3368, 0.6706, 0.0017], ["Si", 0.3352, 0.174, 0.9976], ["Si", 0.5028, 0.5019, 1.0], ["Si", 0.669, 0.8367, 0.0007], ["Si", 0.4997, 0.0026, 0.0014], ["Si", 0.6631, 0.3317, 0.9989], ["Si", 0.833, 0.6689, 0.0007], ["Si", 0.8283, 0.1687, 0.9997], ["C", 0.1671, 0.6677, 0.0142], ["C", 0.3317, 0.0043, 0.0127], ["C", 0.1673, 0.1731, 0.0114], ["C", 0.3363, 0.503, 0.0138], ["C", 0.5024, 0.8371, 0.0147], ["C", 0.5, 0.3351, 0.0136], ["C", 0.6673, 0.6691, 0.0139], ["C", 0.8336, 0.0041, 0.0139], ["C", 0.6649, 0.1694, 0.0146], ["C", 0.8297, 0.5005, 0.0133], ["C", 0.0002, 0.8369, 0.0134], ["C", 0.9971, 0.3352, 0.0131], ["Si", 0.1666, 0.6667, 0.0553], ["Si", 0.3328, 0.0012, 0.0546], ["Si", 0.167, 0.1681, 0.0541], ["Si", 0.3338, 0.5, 0.0551], ["Si", 0.5006, 0.834, 0.0556], ["Si", 0.4999, 0.3332, 0.0549], ["Si", 0.6666, 0.6668, 0.0553], ["Si", 0.8335, 0.001, 0.0552], ["Si", 0.6666, 0.1675, 0.0554], ["Si", 0.8322, 0.4996, 0.055], ["Si", 0.0001, 0.8341, 0.055], ["Si", 0.9995, 0.3335, 0.0547], ["C", 0.1667, 0.5, 0.0689], ["C", 0.3333, 0.8333, 0.0689], ["C", 0.1667, 1.0, 0.0689], ["C", 0.3333, 0.3333, 0.0689], ["C", 0.5, 0.6667, 0.0689], ["C", 0.5, 0.1667, 0.0689], ["C", 0.6667, 0.5, 0.0689], ["C", 0.8333, 0.8333, 0.0689], ["C", 0.6667, 1.0, 0.0689], ["C", 0.8333, 0.3333, 0.0689], ["C", 0.0, 0.6667, 0.0689], ["C", 0.0, 0.1667, 0.0689], ["Si", 0.1667, 0.5, 0.1104], ["Si", 0.3333, 0.8333, 0.1104], ["Si", 0.1667, 1.0, 0.1104], ["Si", 0.3333, 0.3333, 0.1104], ["Si", 0.5, 0.6667, 0.1104], ["Si", 0.5, 0.1667, 0.1104], ["Si", 0.6667, 0.5, 0.1104], ["Si", 0.8333, 0.8333, 0.1104], ["Si", 0.6667, 1.0, 0.1104], ["Si", 0.8333, 0.3333, 0.1104], ["Si", 0.0, 0.6667, 0.1104], ["Si", 0.0, 0.1667, 0.1104], ["C", 0.1667, 0.6667, 0.1242], ["C", 0.3333, 0.0, 0.1242], ["C", 0.1667, 0.1667, 0.1242], ["C", 0.3333, 0.5, 0.1242], ["C", 0.5, 0.8333, 0.1242], ["C", 0.5, 0.3333, 0.1242], ["C", 0.6667, 0.6667, 0.1242], ["C", 0.8333, 0.0, 0.1242], ["C", 0.6667, 0.1667, 0.1242], ["C", 0.8333, 0.5, 0.1242], ["C", 0.0, 0.8333, 0.1242], ["C", 0.0, 0.3333, 0.1242], ["Si", 0.1667, 0.6667, 0.1655], ["Si", 0.3333, 0.0, 0.1655], ["Si", 0.1667, 0.1667, 0.1655], ["Si", 0.3333, 0.5, 0.1655], ["Si", 0.5, 0.8333, 0.1655], ["Si", 0.5, 0.3333, 0.1655], ["Si", 0.6667, 0.6667, 0.1655], ["Si", 0.8333, 0.0, 0.1655], ["Si", 0.6667, 0.1667, 0.1655], ["Si", 0.8333, 0.5, 0.1655], ["Si", 0.0, 0.8333, 0.1655], ["Si", 0.0, 0.3333, 0.1655], ["C", 1.0, 0.5, 0.1792], ["C", 0.1667, 0.8333, 0.1792], ["C", 0.0, 0.0, 0.1792], ["C", 0.1667, 0.3333, 0.1792], ["C", 0.3333, 0.6667, 0.1792], ["C", 0.3333, 0.1667, 0.1792], ["C", 0.5, 0.5, 0.1792], ["C", 0.6667, 0.8333, 0.1792], ["C", 0.5, 1.0, 0.1792], ["C", 0.6667, 0.3333, 0.1792], ["C", 0.8333, 0.6667, 0.1792], ["C", 0.8333, 0.1667, 0.1792], ["Si", 1.0, 0.5, 0.2207], ["Si", 0.1667, 0.8333, 0.2207], ["Si", 0.0, 0.0, 0.2207], ["Si", 0.1667, 0.3333, 0.2207], ["Si", 0.3333, 0.6667, 0.2207], ["Si", 0.3333, 0.1667, 0.2207], ["Si", 0.5, 0.5, 0.2207], ["Si", 0.6667, 0.8333, 0.2207], ["Si", 0.5, 1.0, 0.2207], ["Si", 0.6667, 0.3333, 0.2207], ["Si", 0.8333, 0.6667, 0.2207], ["Si", 0.8333, 0.1667, 0.2207], ["C", 0.1667, 0.6667, 0.2345], ["C", 0.3333, 0.0, 0.2345], ["C", 0.1667, 0.1667, 0.2345], ["C", 0.3333, 0.5, 0.2345], ["C", 0.5, 0.8333, 0.2345], ["C", 0.5, 0.3333, 0.2345], ["C", 0.6667, 0.6667, 0.2345], ["C", 0.8333, 0.0, 0.2345], ["C", 0.6667, 0.1667, 0.2345], ["C", 0.8333, 0.5, 0.2345], ["C", 0.0, 0.8333, 0.2345], ["C", 0.0, 0.3333, 0.2345], ["H", 0.1667, 0.6667, 0.258], ["H", 0.3333, 0.0, 0.258], ["H", 0.1667, 0.1667, 0.258], ["H", 0.3333, 0.5, 0.258], ["H", 0.5, 0.8333, 0.258], ["H", 0.5, 0.3333, 0.258], ["H", 0.6667, 0.6667, 0.258], ["H", 0.8333, 0.0, 0.258], ["H", 0.6667, 0.1667, 0.258], ["H", 0.8333, 0.5, 0.258], ["H", 0.0, 0.8333, 0.258], ["H", 0.0, 0.3333, 0.258], ["O", 0.9967, 0.52, 0.7317], ["Ta", 0.3445, 0.8381, 0.6588], ["Ta", 0.4637, 0.3542, 0.9331], ["O", 0.3175, 0.3764, 0.919], ["Ga", 0.3977, 0.9161, 0.8277], ["Ga", 0.5401, 0.2094, 0.8696], ["O", 0.9796, 0.998, 0.9635], ["Ga", 0.6632, 0.4993, 0.661], ["O", 0.1592, 0.8167, 0.9645], ["O", 0.5845, 0.5135, 0.8999], ["O", 0.7123, 0.5964, 0.778], ["Ta", 0.2961, 0.3191, 0.7226], ["O", 0.5059, 0.9974, 0.9657], ["O", 0.663, 0.8089, 0.8545], ["O", 0.1779, 0.1194, 0.8022], ["O", 0.8394, 0.1883, 0.6353], ["O", 0.8036, 0.971, 0.69], ["O", 0.8128, 0.1437, 0.8233], ["O", 0.399, 0.6783, 0.7357], ["O", 0.3121, 0.1644, 0.6373], ["Ta", 0.8148, 0.776, 0.7631], ["O", 0.5143, 0.4959, 0.9638], ["O", 0.5284, 0.881, 0.8061], ["O", 0.6948, 0.2039, 0.6852], ["O", 0.5233, 0.3327, 0.6838], ["O", 0.364, 0.4708, 0.6916], ["O", 0.1833, 0.8532, 0.6371], ["O", 0.4571, 0.6793, 0.919], ["O", 0.6924, 0.816, 0.7383], ["Ga", 0.5167, 0.8393, 0.9452], ["O", 0.4886, 0.9888, 0.6353], ["O", 0.8117, 0.2545, 0.9085], ["Ga", 0.8925, 0.4167, 0.8873], ["O", 0.0071, 0.8519, 0.6825], ["O", 0.8332, 0.6769, 0.964], ["O", 0.5928, 0.9848, 0.9174], ["O", 0.3521, 0.0108, 0.6862], ["O", 0.8458, 0.5136, 0.6814], ["Ta", 0.2169, 0.0011, 0.7721], ["O", 0.8822, 0.7065, 0.7305], ["Ta", 0.0503, 0.6621, 0.9353], ["O", 0.3869, 0.587, 0.8645], ["O", 0.3379, 0.9968, 0.8001], ["O", 0.5364, 0.2334, 0.9104], ["O", 0.9919, 0.3451, 0.6882], ["O", 0.6898, 0.3562, 0.6367], ["O", 0.168, 0.3781, 0.9637], ["O", 0.8992, 0.5605, 0.908], ["O", 0.8036, 0.1641, 0.9642], ["O", 0.8474, 0.1678, 0.7434], ["Ga", 0.985, 0.3376, 0.729], ["O", 0.9952, 0.9885, 0.638], ["O", 0.244, 0.8643, 0.7471], ["Ta", 0.8689, 0.8351, 0.9389], ["O", 0.0223, 0.4658, 0.8163], ["O", 0.7281, 0.3506, 0.7908], ["Ta", 0.5651, 0.668, 0.8879], ["O", 0.2868, 0.152, 0.7433], ["Ta", 0.5318, 0.1829, 0.7031], ["Ga", 0.1751, 0.0172, 0.6658], ["O", 0.7445, 0.8151, 0.9082], ["Ga", 0.2748, 0.5216, 0.9367], ["O", 0.498, 0.4821, 0.637], ["Ga", 0.3214, 0.3451, 0.6582], ["Ta", 0.3645, 0.8194, 0.7232], ["O", 0.3557, 0.6825, 0.966], ["O", 0.7503, 0.3527, 0.8561], ["Ta", 0.8644, 0.3384, 0.6611], ["O", 0.0148, 0.8271, 0.9199], ["O", 0.5441, 0.9974, 0.7274], ["Ga", 0.7283, 0.0059, 0.7241], ["O", 0.4044, 0.2512, 0.8541], ["O", 0.9935, 0.4918, 0.635], ["O", 0.6738, 0.835, 0.9646], ["O", 0.242, 0.406, 0.8224], ["O", 0.4601, 0.3485, 0.7941], ["O", 0.4633, 0.8165, 0.6856], ["O", 0.6736, 0.6626, 0.6852], ["Ta", 0.2084, 0.5412, 0.8449], ["O", 0.8107, 0.666, 0.6373], ["Ta", 0.8246, 0.8457, 0.666], ["Ta", 0.9866, 0.6512, 0.7066], ["O", 0.3532, 0.2013, 0.9617], ["Ta", 0.6683, 0.1643, 0.9358], ["Ta", 0.3194, 0.2815, 0.821], ["O", 0.5884, 0.2746, 0.7388], ["Ta", 0.7006, 0.9355, 0.8233], ["O", 0.1928, 0.7318, 0.6932], ["O", 0.1774, 0.3423, 0.6359], ["O", 0.0172, 0.8767, 0.7734], ["O", 0.6494, 0.3135, 0.9628], ["O", 0.1574, 0.3451, 0.7396], ["O", 0.5254, 0.0497, 0.8528], ["Ga", 0.606, 0.4023, 0.7673], ["O", 0.2161, 0.1917, 0.6873], ["O", 0.2576, 0.7316, 0.8371], ["O", 0.1823, 0.6178, 0.9199], ["O", 0.4842, 0.4619, 0.7389], ["Ga", 0.5259, 0.6261, 0.7147], ["O", 0.3259, 0.6856, 0.6349], ["O", 0.6938, 0.8431, 0.636], ["Ta", 0.8306, 0.3301, 0.8198], ["O", 0.0652, 0.4481, 0.8723], ["O", 0.9896, 0.5179, 0.9649], ["O", 0.7943, 0.8859, 0.7961]]}, "structure_after_r2scan": {"lattice_angstrom": [[9.228, 5.328, 0.0], [-9.228, 5.328, 0.0], [0.0, 0.0, 45.63]], "sites_fractional": [["Si", 0.0008, 0.4987, 0.5994], ["Si", 0.1681, 0.8346, 0.6005], ["Si", 0.0005, 0.9989, 0.6015], ["Si", 0.1677, 0.3329, 0.6009], ["Si", 0.3335, 0.6658, 0.5989], ["Si", 0.3305, 0.1639, 0.601], ["Si", 0.5004, 0.4964, 0.6008], ["Si", 0.6708, 0.8328, 0.6005], ["Si", 0.5013, 0.9993, 0.5992], ["Si", 0.6701, 0.3343, 0.6007], ["Si", 0.8309, 0.6639, 0.601], ["Si", 0.8357, 0.1673, 0.5993], ["C", 0.1666, 0.6672, 0.5866], ["C", 0.334, 0.0001, 0.5866], ["C", 0.1655, 0.1647, 0.5869], ["C", 0.3353, 0.4996, 0.587], ["C", 0.5032, 0.8328, 0.5867], ["C", 0.5002, 0.3301, 0.5874], ["C", 0.6655, 0.664, 0.5869], ["C", 0.8356, 0.0002, 0.587], ["C", 0.6676, 0.1667, 0.5869], ["C", 0.8344, 0.5007, 0.5865], ["C", 0.9995, 0.8316, 0.5878], ["C", 0.0023, 0.3333, 0.5861], ["Si", 0.1662, 0.6668, 0.5452], ["Si", 0.3332, 0.0003, 0.5453], ["Si", 0.1659, 0.1659, 0.5456], ["Si", 0.3339, 0.4999, 0.5455], ["Si", 0.501, 0.8331, 0.5453], ["Si", 0.4999, 0.3324, 0.5457], ["Si", 0.666, 0.6658, 0.5455], ["Si", 0.8342, 0.0002, 0.5455], ["Si", 0.6666, 0.1669, 0.5453], ["Si", 0.8333, 0.5003, 0.5454], ["Si", 0.9998, 0.8328, 0.5458], ["Si", 0.0007, 0.3331, 0.5452], ["C", 0.1667, 0.5, 0.5317], ["C", 0.3333, 0.8333, 0.5317], ["C", 0.1667, 1.0, 0.5317], ["C", 0.3333, 0.3333, 0.5317], ["C", 0.5, 0.6667, 0.5317], ["C", 0.5, 0.1667, 0.5317], ["C", 0.6667, 0.5, 0.5317], ["C", 0.8333, 0.8333, 0.5317], ["C", 0.6667, 1.0, 0.5317], ["C", 0.8333, 0.3333, 0.5317], ["C", 0.0, 0.6667, 0.5317], ["C", 0.0, 0.1667, 0.5317], ["Si", 0.1667, 0.5, 0.4902], ["Si", 0.3333, 0.8333, 0.4902], ["Si", 0.1667, 1.0, 0.4902], ["Si", 0.3333, 0.3333, 0.4902], ["Si", 0.5, 0.6667, 0.4902], ["Si", 0.5, 0.1667, 0.4902], ["Si", 0.6667, 0.5, 0.4902], ["Si", 0.8333, 0.8333, 0.4902], ["Si", 0.6667, 1.0, 0.4902], ["Si", 0.8333, 0.3333, 0.4902], ["Si", 0.0, 0.6667, 0.4902], ["Si", 0.0, 0.1667, 0.4902], ["C", 0.1667, 0.6667, 0.4764], ["C", 0.3333, 0.0, 0.4764], ["C", 0.1667, 0.1667, 0.4764], ["C", 0.3333, 0.5, 0.4764], ["C", 0.5, 0.8333, 0.4764], ["C", 0.5, 0.3333, 0.4764], ["C", 0.6667, 0.6667, 0.4764], ["C", 0.8333, 0.0, 0.4764], ["C", 0.6667, 0.1667, 0.4764], ["C", 0.8333, 0.5, 0.4764], ["C", 0.0, 0.8333, 0.4764], ["C", 0.0, 0.3333, 0.4764], ["Si", 0.1667, 0.6667, 0.435], ["Si", 0.3333, 0.0, 0.435], ["Si", 0.1667, 0.1667, 0.435], ["Si", 0.3333, 0.5, 0.435], ["Si", 0.5, 0.8333, 0.435], ["Si", 0.5, 0.3333, 0.435], ["Si", 0.6667, 0.6667, 0.435], ["Si", 0.8333, 0.0, 0.435], ["Si", 0.6667, 0.1667, 0.435], ["Si", 0.8333, 0.5, 0.435], ["Si", 0.0, 0.8333, 0.435], ["Si", 0.0, 0.3333, 0.435], ["C", 1.0, 0.5, 0.4214], ["C", 0.1667, 0.8333, 0.4214], ["C", 0.0, 0.0, 0.4214], ["C", 0.1667, 0.3333, 0.4214], ["C", 0.3333, 0.6667, 0.4214], ["C", 0.3333, 0.1667, 0.4214], ["C", 0.5, 0.5, 0.4214], ["C", 0.6667, 0.8333, 0.4214], ["C", 0.5, 1.0, 0.4214], ["C", 0.6667, 0.3333, 0.4214], ["C", 0.8333, 0.6667, 0.4214], ["C", 0.8333, 0.1667, 0.4214], ["Si", 1.0, 0.5, 0.3799], ["Si", 0.1667, 0.8333, 0.3799], ["Si", 0.0, 0.0, 0.3799], ["Si", 0.1667, 0.3333, 0.3799], ["Si", 0.3333, 0.6667, 0.3799], ["Si", 0.3333, 0.1667, 0.3799], ["Si", 0.5, 0.5, 0.3799], ["Si", 0.6667, 0.8333, 0.3799], ["Si", 0.5, 1.0, 0.3799], ["Si", 0.6667, 0.3333, 0.3799], ["Si", 0.8333, 0.6667, 0.3799], ["Si", 0.8333, 0.1667, 0.3799], ["C", 0.1667, 0.6667, 0.366], ["C", 0.3333, 0.0, 0.366], ["C", 0.1667, 0.1667, 0.366], ["C", 0.3333, 0.5, 0.366], ["C", 0.5, 0.8333, 0.366], ["C", 0.5, 0.3333, 0.366], ["C", 0.6667, 0.6667, 0.366], ["C", 0.8333, 0.0, 0.366], ["C", 0.6667, 0.1667, 0.366], ["C", 0.8333, 0.5, 0.366], ["C", 0.0, 0.8333, 0.366], ["C", 0.0, 0.3333, 0.366], ["H", 0.1667, 0.6667, 0.3426], ["H", 0.3333, 0.0, 0.3426], ["H", 0.1667, 0.1667, 0.3426], ["H", 0.3333, 0.5, 0.3426], ["H", 0.5, 0.8333, 0.3426], ["H", 0.5, 0.3333, 0.3426], ["H", 0.6667, 0.6667, 0.3426], ["H", 0.8333, 0.0, 0.3426], ["H", 0.6667, 0.1667, 0.3426], ["H", 0.8333, 0.5, 0.3426], ["H", 0.0, 0.8333, 0.3426], ["H", 0.0, 0.3333, 0.3426], ["Si", 0.9973, 0.5006, 0.0006], ["Si", 0.1662, 0.8312, 0.9999], ["Si", 0.9981, 0.0025, 0.9999], ["Si", 0.1657, 0.3417, 0.9984], ["Si", 0.3359, 0.6679, 0.0019], ["Si", 0.3337, 0.1703, 0.9984], ["Si", 0.5018, 0.4988, 0.0004], ["Si", 0.6679, 0.8341, 0.001], ["Si", 0.4988, 0.9997, 0.0015], ["Si", 0.6619, 0.3287, 0.9993], ["Si", 0.8322, 0.6666, 0.0011], ["Si", 0.8279, 0.1663, 0.0001], ["C", 0.1665, 0.6655, 0.0143], ["C", 0.331, 0.0014, 0.0128], ["C", 0.1661, 0.1705, 0.0116], ["C", 0.3355, 0.5006, 0.014], ["C", 0.5015, 0.8346, 0.0148], ["C", 0.4991, 0.3325, 0.0139], ["C", 0.6664, 0.6667, 0.014], ["C", 0.8329, 0.0019, 0.0139], ["C", 0.6641, 0.1668, 0.0147], ["C", 0.8292, 0.4983, 0.0133], ["C", 1.0, 0.8348, 0.0135], ["C", 0.9965, 0.3332, 0.0133], ["Si", 0.1665, 0.6662, 0.0553], ["Si", 0.3327, 0.0006, 0.0547], ["Si", 0.1667, 0.1676, 0.0542], ["Si", 0.3336, 0.4995, 0.0551], ["Si", 0.5006, 0.8336, 0.0557], ["Si", 0.4997, 0.3327, 0.055], ["Si", 0.6664, 0.6664, 0.0553], ["Si", 0.8332, 0.0005, 0.0552], ["Si", 0.6662, 0.167, 0.0554], ["Si", 0.832, 0.4991, 0.055], ["Si", 0.0001, 0.8337, 0.055], ["Si", 0.9993, 0.3331, 0.0548], ["C", 0.1667, 0.5, 0.0689], ["C", 0.3333, 0.8333, 0.0689], ["C", 0.1667, 1.0, 0.0689], ["C", 0.3333, 0.3333, 0.0689], ["C", 0.5, 0.6667, 0.0689], ["C", 0.5, 0.1667, 0.0689], ["C", 0.6667, 0.5, 0.0689], ["C", 0.8333, 0.8333, 0.0689], ["C", 0.6667, 1.0, 0.0689], ["C", 0.8333, 0.3333, 0.0689], ["C", 0.0, 0.6667, 0.0689], ["C", 0.0, 0.1667, 0.0689], ["Si", 0.1667, 0.5, 0.1104], ["Si", 0.3333, 0.8333, 0.1104], ["Si", 0.1667, 1.0, 0.1104], ["Si", 0.3333, 0.3333, 0.1104], ["Si", 0.5, 0.6667, 0.1104], ["Si", 0.5, 0.1667, 0.1104], ["Si", 0.6667, 0.5, 0.1104], ["Si", 0.8333, 0.8333, 0.1104], ["Si", 0.6667, 1.0, 0.1104], ["Si", 0.8333, 0.3333, 0.1104], ["Si", 0.0, 0.6667, 0.1104], ["Si", 0.0, 0.1667, 0.1104], ["C", 0.1667, 0.6667, 0.1242], ["C", 0.3333, 0.0, 0.1242], ["C", 0.1667, 0.1667, 0.1242], ["C", 0.3333, 0.5, 0.1242], ["C", 0.5, 0.8333, 0.1242], ["C", 0.5, 0.3333, 0.1242], ["C", 0.6667, 0.6667, 0.1242], ["C", 0.8333, 0.0, 0.1242], ["C", 0.6667, 0.1667, 0.1242], ["C", 0.8333, 0.5, 0.1242], ["C", 0.0, 0.8333, 0.1242], ["C", 0.0, 0.3333, 0.1242], ["Si", 0.1667, 0.6667, 0.1655], ["Si", 0.3333, 0.0, 0.1655], ["Si", 0.1667, 0.1667, 0.1655], ["Si", 0.3333, 0.5, 0.1655], ["Si", 0.5, 0.8333, 0.1655], ["Si", 0.5, 0.3333, 0.1655], ["Si", 0.6667, 0.6667, 0.1655], ["Si", 0.8333, 0.0, 0.1655], ["Si", 0.6667, 0.1667, 0.1655], ["Si", 0.8333, 0.5, 0.1655], ["Si", 0.0, 0.8333, 0.1655], ["Si", 0.0, 0.3333, 0.1655], ["C", 1.0, 0.5, 0.1792], ["C", 0.1667, 0.8333, 0.1792], ["C", 0.0, 0.0, 0.1792], ["C", 0.1667, 0.3333, 0.1792], ["C", 0.3333, 0.6667, 0.1792], ["C", 0.3333, 0.1667, 0.1792], ["C", 0.5, 0.5, 0.1792], ["C", 0.6667, 0.8333, 0.1792], ["C", 0.5, 1.0, 0.1792], ["C", 0.6667, 0.3333, 0.1792], ["C", 0.8333, 0.6667, 0.1792], ["C", 0.8333, 0.1667, 0.1792], ["Si", 1.0, 0.5, 0.2207], ["Si", 0.1667, 0.8333, 0.2207], ["Si", 0.0, 0.0, 0.2207], ["Si", 0.1667, 0.3333, 0.2207], ["Si", 0.3333, 0.6667, 0.2207], ["Si", 0.3333, 0.1667, 0.2207], ["Si", 0.5, 0.5, 0.2207], ["Si", 0.6667, 0.8333, 0.2207], ["Si", 0.5, 1.0, 0.2207], ["Si", 0.6667, 0.3333, 0.2207], ["Si", 0.8333, 0.6667, 0.2207], ["Si", 0.8333, 0.1667, 0.2207], ["C", 0.1667, 0.6667, 0.2345], ["C", 0.3333, 0.0, 0.2345], ["C", 0.1667, 0.1667, 0.2345], ["C", 0.3333, 0.5, 0.2345], ["C", 0.5, 0.8333, 0.2345], ["C", 0.5, 0.3333, 0.2345], ["C", 0.6667, 0.6667, 0.2345], ["C", 0.8333, 0.0, 0.2345], ["C", 0.6667, 0.1667, 0.2345], ["C", 0.8333, 0.5, 0.2345], ["C", 0.0, 0.8333, 0.2345], ["C", 0.0, 0.3333, 0.2345], ["H", 0.1667, 0.6667, 0.258], ["H", 0.3333, 0.0, 0.258], ["H", 0.1667, 0.1667, 0.258], ["H", 0.3333, 0.5, 0.258], ["H", 0.5, 0.8333, 0.258], ["H", 0.5, 0.3333, 0.258], ["H", 0.6667, 0.6667, 0.258], ["H", 0.8333, 0.0, 0.258], ["H", 0.6667, 0.1667, 0.258], ["H", 0.8333, 0.5, 0.258], ["H", 0.0, 0.8333, 0.258], ["H", 0.0, 0.3333, 0.258], ["O", 0.0013, 0.5079, 0.7313], ["Ta", 0.3481, 0.8332, 0.6583], ["Ta", 0.4619, 0.3451, 0.9343], ["O", 0.3172, 0.3695, 0.92], ["Ga", 0.3929, 0.8957, 0.8279], ["Ga", 0.5339, 0.1921, 0.8707], ["O", 0.9798, 0.9933, 0.9637], ["Ga", 0.6643, 0.4905, 0.6606], ["O", 0.159, 0.8126, 0.9645], ["O", 0.5843, 0.5013, 0.9009], ["O", 0.7196, 0.5758, 0.7779], ["Ta", 0.2974, 0.3045, 0.7227], ["O", 0.5051, 0.9921, 0.9658], ["O", 0.6606, 0.7884, 0.8546], ["O", 0.1819, 0.1006, 0.8024], ["O", 0.8394, 0.1811, 0.635], ["O", 0.8031, 0.9551, 0.6906], ["O", 0.808, 0.1205, 0.8254], ["O", 0.3985, 0.6619, 0.7353], ["O", 0.3139, 0.1607, 0.6372], ["Ta", 0.8135, 0.7556, 0.7629], ["O", 0.5136, 0.4896, 0.9641], ["O", 0.5241, 0.8596, 0.807], ["O", 0.6993, 0.1937, 0.6856], ["O", 0.5302, 0.3243, 0.6843], ["O", 0.3672, 0.4582, 0.6917], ["O", 0.186, 0.85, 0.6371], ["O", 0.4568, 0.6707, 0.9192], ["O", 0.6902, 0.7955, 0.7382], ["Ga", 0.5153, 0.8321, 0.9453], ["O", 0.4909, 0.9853, 0.6352], ["O", 0.8098, 0.2454, 0.9093], ["Ga", 0.892, 0.4072, 0.8882], ["O", 0.0089, 0.8435, 0.6821], ["O", 0.8331, 0.6736, 0.9642], ["O", 0.5919, 0.9774, 0.9176], ["O", 0.3563, 0.0038, 0.6861], ["O", 0.8491, 0.5041, 0.6816], ["Ta", 0.2145, 0.9824, 0.7716], ["O", 0.8855, 0.6941, 0.73], ["Ta", 0.0505, 0.6578, 0.9355], ["O", 0.3825, 0.5694, 0.8655], ["O", 0.3359, 0.9718, 0.7986], ["O", 0.5315, 0.2199, 0.9112], ["O", 0.9936, 0.3351, 0.6877], ["O", 0.691, 0.3493, 0.6368], ["O", 0.1663, 0.3738, 0.964], ["O", 0.8993, 0.5535, 0.9081], ["O", 0.8034, 0.1611, 0.9647], ["O", 0.8507, 0.1533, 0.7429], ["Ga", 0.9877, 0.3241, 0.7283], ["O", 0.9971, 0.9832, 0.638], ["O", 0.2363, 0.8456, 0.7454], ["Ta", 0.8679, 0.8308, 0.9394], ["O", 0.0126, 0.4431, 0.8184], ["O", 0.7178, 0.3232, 0.7923], ["Ta", 0.5641, 0.6546, 0.8887], ["O", 0.2866, 0.1373, 0.7437], ["Ta", 0.5347, 0.1718, 0.7028], ["Ga", 0.1739, 0.0084, 0.6646], ["O", 0.7407, 0.8034, 0.9085], ["Ga", 0.274, 0.5161, 0.9372], ["O", 0.499, 0.4763, 0.6372], ["Ga", 0.3203, 0.3373, 0.6577], ["Ta", 0.3654, 0.8039, 0.723], ["O", 0.3557, 0.6777, 0.9661], ["O", 0.7457, 0.334, 0.8574], ["Ta", 0.8665, 0.3314, 0.6607], ["O", 0.0125, 0.8214, 0.9201], ["O", 0.5446, 0.9811, 0.7284], ["Ga", 0.7273, 0.9897, 0.7244], ["O", 0.4005, 0.235, 0.8546], ["O", 0.9952, 0.4866, 0.6351], ["O", 0.673, 0.8306, 0.9647], ["O", 0.2341, 0.3842, 0.8237], ["O", 0.4612, 0.3403, 0.7947], ["O", 0.4646, 0.8106, 0.6855], ["O", 0.6762, 0.6511, 0.685], ["Ta", 0.2045, 0.5223, 0.846], ["O", 0.8126, 0.6595, 0.6372], ["Ta", 0.8261, 0.8353, 0.6654], ["Ta", 0.9921, 0.6404, 0.7064], ["O", 0.3495, 0.1929, 0.9623], ["Ta", 0.6656, 0.1567, 0.9365], ["Ta", 0.318, 0.2655, 0.8212], ["O", 0.5869, 0.2565, 0.7392], ["Ta", 0.6981, 0.9132, 0.8233], ["O", 0.196, 0.7207, 0.6922], ["O", 0.1768, 0.3373, 0.636], ["O", 0.015, 0.8606, 0.7736], ["O", 0.6453, 0.3074, 0.9631], ["O", 0.1589, 0.3313, 0.7396], ["O", 0.5143, 0.0315, 0.8535], ["Ga", 0.6055, 0.3819, 0.7682], ["O", 0.2175, 0.1813, 0.6873], ["O", 0.2524, 0.7118, 0.8378], ["O", 0.1829, 0.6143, 0.9201], ["O", 0.486, 0.4475, 0.7389], ["Ga", 0.5293, 0.6114, 0.7147], ["O", 0.3281, 0.6805, 0.6347], ["O", 0.6955, 0.8376, 0.636], ["Ta", 0.8223, 0.3055, 0.8214], ["O", 0.0644, 0.4325, 0.8742], ["O", 0.9892, 0.5138, 0.9649], ["O", 0.7884, 0.8617, 0.7957]]}, "definitions": "The barrier for holes is the channel's valence edge less the insulator's, and that for electrons is the insulator's conduction edge less the channel's. By our own rule, the glass's valence edge passes over one filled level for every 20 anions, which in oxides usually puts it 0.2 to 0.7 eV under the highest, and with nitrogen can put it further. Its conduction edge passes over up to as many empty levels that are spread over fewer than ten atoms.", "run_times": ["r²SCAN and HSE06 on the channel's crystal (8 atoms): 8 s on 16 vCPUs (Intel Xeon).", "melt, quench and vibrations of the glass with PET-MAD, 6 runs (105 atoms): 2,636 to 2,889 s each on 4 vCPUs (AMD EPYC).", "r²SCAN relaxation of the glass in the DFT code, 6 runs (105 atoms): 192 to 932 s each on 16 vCPUs (AMD EPYC, Intel Xeon).", "levels of the glass in the DFT code, once with HSE06 and twice with dielectric-dependent PBE0, 6 runs (105 atoms): 303 to 545 s each on 16 vCPUs (AMD EPYC, Intel Xeon).", "melt and quench of the insulator on the channel with PET-MAD, 10 runs (273 atoms): 771 to 1,525 s each on 16 vCPUs (AMD EPYC, Intel Xeon).", "r²SCAN relaxation of the stack in the DFT code, 10 runs (369 atoms): 169 to 576 s each on 16 vCPUs (AMD EPYC, Intel Xeon)."]}